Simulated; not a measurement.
{"formula": "AsS", "space_group": "C2/m", "property": "refractive index and optical absorption", "method": {"name": "r²SCAN+rVV10 by independent particles, moved to HSE06's gap, without excitons, local fields, phonons or spin–orbit coupling", "program": "dft", "known_error": "In our tests on 54 crystals with direct gaps over 1.2 eV, it missed the refractive index measured below the gap by 3% on average, while Abbe numbers were about a quarter too high, and absorption near the edge was often only half the measured."}, "notes": ["Local fields would lower the index and the absorption most for light polarised perpendicular to its chains.", "Coordinates of k are in the reciprocal axes of the conventional cell."], "caution": "Some of these results are doubtful; see the notes after them.", "values": {"refractive_index_at_long_wavelengths": 2.78, "electronic_permittivity": 7.72, "refractive_index_at_589_nm": 3.08, "refractive_index_at_589_nm_by_polarisation": {"at 3° from c": 2.63, "along b": 3.2, "nearly perpendicular to the bc plane": 3.37}, "birefringence_at_long_wavelengths": 0.406, "birefringence_at_589_nm": 0.744, "abbe_number": null, "onset_of_direct_absorption_at_1_per_μm_eV": 1.69, "onset_above_band_gap_eV": 0.79, "onset_of_direct_absorption_at_10_per_μm_eV": 2.72, "direct_absorption_at_589_nm_per_μm": 2.7, "efficiency_of_an_ideal_solar_cell_0.5_μm_thick_by_direct_absorption_percent": 17.1}, "measured": ["Measured on AsS (realgar, P21/c): refractive index 2.68 (at 589.6 nm).", "Measured on AsS (realgar, P21/c): refractive index 2.684 (at 589 nm, biaxial crystal).", "Measured on AsS (realgar, P21/c): refractive index 2.68 (at 589 nm, anisotropic crystal).", "Measured on AsS (realgar, P21/c): refractive index 2.68 (biaxial crystal).", "Measured on AsS (realgar, P21/c): refractive index 2.6 (at 589 nm, single value).", "Measured on AsS (realgar, P21/c): size of the birefringence 0.166 (at 589 nm)."], "structure": {"cell": {"a": 12.888, "b": 3.338, "c": 4.606, "beta": 100.95}, "sites": [["As", "4i", 0.0848, 0, 0.41], ["S", "4i", 0.3467, 0, 0.272]], "relaxed_in": "r²SCAN+rVV10", "starting_structure": "a calculated one from the Alexandria database"}, "ground_state": {"method": "r²SCAN+rVV10", "program": "dft", "energy_above_hull_meV_per_atom": 65, "magnetic_order": "none"}, "notes_on_the_results": {"notes": ["Every transition is moved up by 0.53 eV, which makes the least direct gap 1.07 eV, as in HSE06. The band gap in HSE06 is 0.90 eV, and without phonons nothing is absorbed between the two.", "The transition across r²SCAN+rVV10's least direct gap, at the zone-boundary point k = (0, 0, 0.5), is weak: its Kane energy 2|p|²/m is 0.25 eV, as a mean over polarisations. The first transition at that point whose mean Kane energy is 1 eV or more lies 2.06 eV higher.", "Direct absorption that is under 1 per μm, but can still matter in a thick piece, begins at the least direct gap of 1.07 eV.", "Some polarisation reaches 1 per μm at 1.10 eV, and at 1.99 eV all of them do, a spread of 0.89 eV. The first polarisation lies perpendicular to the ab plane and the last at 33° from a, 59° apart.", "Up to 8 eV, the mean ε₂, smoothed by 0.1 eV, has peaks of 12 at 4.9 eV and 12 at 5.6 eV.", "Light of 589 nm lies above the direct gap, so the index there is the real part of a complex one, which we haven't tested and which can change fast with the wavelength. The mean index rises by 0.2075 from 656 to 486 nm, for an Abbe number of 10.0, which doesn't count, since the crystal absorbs at or near those wavelengths.", "Sunlight (AM1.5G) offers 52.1 mA/cm² above the band gap of 0.90 eV, of which a film 500 nm thick on a mirror, with no reflection at its front, absorbs 31.0 by direct transitions. With only the radiative loss of a perfect absorber with that gap, a film's efficiency would be 17.1%.", "The onsets share the error of HSE06's gap. In our tests on 27 semiconductors to which it gave under 1 eV, HSE06 missed the measured gap by 0.2 eV on average.", "The remaining notes are on the crystal's structure and ground state.", "The crystal lies 65 meV per atom above another structure of this formula, a measured one (COD 4102905) in space group P2_1/c, made of separate As₄S₄ molecules.", "In r²SCAN+rVV10, a gap as narrow as this crystal's is often half the real one, or less."]}, "run_times": {"this_property": ["HSE06 single point with band energies (4 atoms, 162 k-points, bands at 7 k-points): 9 s on 16 vCPUs (AMD EPYC).", "r²SCAN+rVV10 single point with independent-particle optics (4 atoms, 360 k-points, 180-point k-mesh for the optics, 40 bands, k·p interpolation between the k-points): 19 s on 4 vCPUs (AMD EPYC).", "r²SCAN+rVV10 single point with independent-particle optics (4 atoms, 360 k-points, 1 k-point for the optics, 7 empty bands): 11 s on 4 vCPUs (AMD EPYC).", "Together these used 4.4 vCPU-minutes."]}}